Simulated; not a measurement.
{"molecule": "MoOCl(NEtMe)", "what": "How chloro(ethylmethylamido)oxomolybdenum ionises, takes up an electron and breaks into ions, in the gas", "formula": "C3H8ClMoNO", "ligands": {"NEtMe": "ethylmethylamido"}, "about": "Each species is calculated as one molecule in vacuum, in its lowest form found. Molecules are chosen to fill series, and some have never been made.", "series": ["The ions of MoOClX, in the gas", "Ions by the loss of O from MoOClX, in the gas", "Ions by the loss of Cl from MoOClX, in the gas", "Ions by the loss of X from MoOClX, in the gas"], "method": {"program": "PySCF 2.15.1, with density fitting. Our own code converges most of its orbitals, by direct minimisation, moves the atoms, and does some of its sums in a faster order.", "structures": "Relaxed in ωB97X-D3(BJ) and def2-TZVP (def2-SVP on C and H past 12 atoms), with core potentials beyond Kr, and with diffuse s and p functions for an anion. Differences of its forces gave the harmonic vibrations. Hirshfeld's charges and spins rest on spherical, spin-restricted Hartree–Fock atoms in their ground configurations, with fractional fillings.", "search": "A neutral's shapes, conformers and spins were searched with the learned potential OrbMol-v2, and then with DFT. Each ion was relaxed in its likely spins, first in def2-SVP, from the neutral's structure, from forms that the potential proposed and, with up to 8 atoms, from stretched and bent ones. It's the lowest form that any start reached, even if its bonds changed. Other isomers weren't searched for, and may lie lower.", "energies": "Differences of single points on those structures, with all electrons and scalar relativity (X2C), in x2c-TZVPPall with diffuse s, p and d functions (on H, x2c-TZVPall with a diffuse s). Each electronic state is the lowest found in ωB97X-D3(BJ), and the other methods start from it. Open shells are unrestricted, and so is a singlet where that was found to lower it. The main method is ωB97M-V, whose VV10 term is added after convergence, and B2GP-PLYP is a double hybrid. Each species has the spin that is lowest in ωB97M-V, unless all three other functionals put another lower. PBE0, and r²SCAN more so, tend to spread a hole or an extra electron too widely, which makes such ions too stable. An anion counts only if it holds its electron, in ωB97M-V and at its own structure, since the energy of one that doesn't depends on the basis.", "CCSD(T)": "On BHandHLYP's determinant of the same state, in x2c-QZVPPall with diffuse s to f functions (on H, x2c-TZVPPall with diffuse s and p). The empty orbitals are cut to the natural ones with fillings over about 10⁻⁴, and MP2 adds the rest. The valence is correlated, with the outer core of groups 1 to 12 and the filled d shell of groups 13 and 14. It isn't extrapolated to a complete basis.", "shared_terms": "Every method's value includes the same spin–orbit shift, from two-component X2C with Boettger's screening, in a split-valence basis, with 30% exact and 70% non-collinear Slater exchange, whose spin part is scaled where a transition metal's spin would otherwise change. In tests that scaling itself lowered a state by up to 0.14 eV (2% of an ionisation energy), and which states had it isn't recorded. The shift can also miss much of a degenerate level's lowering, which matters most in small radicals of heavy metals. Adiabatic values and thresholds are for 0 K, with the same unscaled zero-point energies. Vertical ones have none. An affinity is positive where the anion lies below the neutral.", "neutrals_whose_search_was_refined_in_PBE0-D3(BJ)_in_dft": ["MoOCl", "NEtMe"]}, "checks_against_measurements": ["On 24 measured vertical ionisation energies of transition metals' compounds (d⁰ and d¹⁰ halides and oxides, metallocenes and two carbonyls), ωB97M-V is off by a mean of 0.22 eV (2.3%), which passes the limit of 5% that was set beforehand, as do its trends. It had no case like this one, so this counts as unchecked.", "On 23 measured adiabatic ionisation energies of transition metals' compounds (small oxides, carbonyls, Cp compounds and three monofluorides), ωB97M-V is off by a mean of 0.22 eV (2.9%), which passes the limit of 5% that was set beforehand, as do its trends. It had no case like this one, so this counts as unchecked.", "On 36 measured adiabatic electron affinities of transition metals' compounds (mostly oxides and carbonyls, with only two halides), ωB97M-V is off by a mean of 0.20 eV (9.8%), which passes the limit of 12% that was set beforehand, as do its trends. It had no case like this one, so this counts as unchecked.", "On 14 measured vertical detachment energies (two thirds of them of metal halides' closed-shell anions), ωB97M-V is off by a mean of 0.13 eV (2.7%), but that is too few to judge. It gave no value for 1 more. Its mean signed error is -2.0%, and its largest is 0.22 eV. Its differences between related molecules are 17% off, and 5 of the 5 that are clearly not zero have the right sign. The other methods' mean errors are PBE0-D3(BJ) 11.1% on 14, r²SCAN-D4 15.0% on 14, B2GP-PLYP-D3(BJ) 5.4% on 14, CCSD(T) 1.2% on 14.", "On 16 measured thresholds of dissociative ionisation (of halomethanes, three hydrides and three carbonyls), ωB97M-V is off by a mean of 0.25 eV (2.1%), which passes the limit of 3% that was set beforehand, as do its trends. It had no case like this one, so this counts as unchecked.", "Vertical affinities and the other thresholds have no check of their own."], "check_of_the_search": "120 of these molecules, of up to 25 atoms, were drawn at random and calculated again from other starts, with twice the search. Of 63 main-group ones, 59 kept their ionisation energies and adiabatic affinity within 0.05 eV (about 0.5% of an ionisation energy), and in 1 a value changed by over 0.2 eV or only one search found the ion. Of 57 with a transition metal, 54 kept their ionisation energies and adiabatic affinity within 0.05 eV (about 0.5% of an ionisation energy), and in none a value changed by over 0.2 eV or only one search found the ion.", "check_in_a_second_code": "Psi4 1.11 repeated ωB97M-V's single points for 56 small molecules drawn at random, from its own first guess and with no search for the electronic state. Of 99 adiabatic ionisation energies and affinities, 88 agree within 0.02 eV (about 0.2% of an ionisation energy, or 1% of an affinity), and 9 differ by over 0.1 eV. In 8 of those Psi4's total energies are the higher, as they would be if it stopped in a higher state. The median difference is 0.3 meV. ", "doubts": ["Some of these results are doubtful; see the notes after them."], "ionisation": {"vertical_ionisation_energy": {"eV": {"ωB97M-V": 7.85, "PBE0-D3(BJ)": 7.7, "r²SCAN-D4": 7.46, "B2GP-PLYP-D3(BJ)": 7.92, "CCSD(T)": 7.68}, "agreement": "They agree on its sign, and span 0.46 eV (6% of ωB97M-V's).", "of_which_eV": {"spin–orbit": 0.0}}, "adiabatic_ionisation_energy": {"eV": {"ωB97M-V": 7.43, "PBE0-D3(BJ)": 7.3, "r²SCAN-D4": 7.11, "B2GP-PLYP-D3(BJ)": 7.39, "CCSD(T)": 7.21}, "agreement": "They agree on its sign, and span 0.32 eV (4% of ωB97M-V's).", "of_which_eV": {"zero-point": 0.02, "spin–orbit": 0.0}}, "the_ion's_relaxation_from_the_neutral's_structure_in_ωB97M-V_eV": -0.45, "the_orbital_that_is_emptied_in_ωB97M-V": {"percent_on": {"Mo 4d": 49, "N 2p": 24, "Cl 3p": 8, "O 2p": 7, "H 1s": 6}, "rms_radius_Å": 1.8, "without_that_electron_it_is_a": "doublet"}}, "attachment": {"vertical_electron_affinity": {"eV": {"ωB97M-V": 1.21, "PBE0-D3(BJ)": 1.02, "r²SCAN-D4": 0.98, "B2GP-PLYP-D3(BJ)": 1.09, "CCSD(T)": 1.18}, "agreement": "They agree on its sign, and span 0.23 eV (19% of ωB97M-V's).", "of_which_eV": {"spin–orbit": 0.0}}, "adiabatic_electron_affinity": {"eV": {"ωB97M-V": 1.41, "PBE0-D3(BJ)": 1.18, "r²SCAN-D4": 1.14, "B2GP-PLYP-D3(BJ)": 1.25, "CCSD(T)": 1.37}, "agreement": "They agree on its sign, and span 0.27 eV (19% of ωB97M-V's).", "of_which_eV": {"zero-point": 0.05, "spin–orbit": 0.0}}, "anion's_vertical_detachment_energy": {"eV": {"ωB97M-V": 1.48, "PBE0-D3(BJ)": 1.27, "r²SCAN-D4": 1.21, "B2GP-PLYP-D3(BJ)": 1.31, "CCSD(T)": 1.42}, "agreement": "They agree on its sign, and span 0.27 eV (18% of ωB97M-V's).", "of_which_eV": {"spin–orbit": 0.0}}, "the_ion's_relaxation_from_the_neutral's_structure_in_ωB97M-V_eV": -0.15, "the_extra_electron's_orbital_in_the_relaxed_anion_in_ωB97M-V": {"percent_on": {"Mo 4d": 72, "Mo 5s": 22}, "rms_radius_Å": 1.6, "without_that_electron_it_is_a": "triplet"}}, "breaking": {"a_threshold_is": "The least energy that an electron has to bring, for two parts at rest in their lowest forms. An ion can appear later than that, since no barrier or rate of breaking is calculated, and attachment happens only at the molecule's resonances, which aren't calculated either. A negative threshold means that the step gives out energy. To break a bond into neutrals or an ion pair, an electron usually has to excite the molecule first, which can take several eV more than the energy given. Only the breaks that are listed were calculated, and another, such as one within a ligand or the loss of H2 or HX, may need less.", "breaks": [{"parts": [{"species": "MoCl(NEtMe)", "name": "chloro(ethylmethylamido)molybdenum", "spins": {"MoCl(NEtMe)": "quintet", "MoCl(NEtMe)⁺": "quartet", "MoCl(NEtMe)⁻": "sextet"}, "in_ωB97M-V_eV": {"adiabatic ionisation energy, to MoCl(NEtMe)⁺ (rearranged)": 6.68, "adiabatic electron affinity": 1.07}, "notes": ["MoCl(NEtMe)⁺ has 1 new Mo–C contact at a bonding distance (2.59 Å).", "In the search's def2-SVP, the lowest form with the neutral's bonds is a sextet 1.6 eV higher, which may not be a minimum."]}, {"species": "O", "name": "oxygen atom", "spins": {"O": "triplet", "O⁺": "quartet", "O⁻": "doublet"}, "in_ωB97M-V_eV": {"adiabatic ionisation energy": 13.79, "adiabatic electron affinity": 1.47}}], "thresholds": [{"bond dissociation energy at 0 K": "MoOCl(NEtMe) → MoCl(NEtMe) + O", "eV": {"ωB97M-V": 6.46, "PBE0-D3(BJ)": 6.33, "r²SCAN-D4": 6.66, "B2GP-PLYP-D3(BJ)": 6.77, "CCSD(T)": 6.64}, "agreement": "They agree on its sign, and span 0.44 eV (7% of ωB97M-V's).", "of_which_eV": {"zero-point": -0.1, "spin–orbit": 0.0}}, {"dissociative ionisation": "e⁻ + MoOCl(NEtMe) → MoCl(NEtMe)⁺ (rearranged) + O + 2 e⁻", "eV": {"ωB97M-V": 13.14, "PBE0-D3(BJ)": 12.97, "r²SCAN-D4": 13.24, "B2GP-PLYP-D3(BJ)": 13.47, "CCSD(T)": 13.33}, "agreement": "They agree on its sign, and span 0.50 eV (4% of ωB97M-V's).", "of_which_eV": {"zero-point": -0.1, "spin–orbit": 0.0}, "dissociation_energy_of_MoOCl(NEtMe)⁺_into_these_in_ωB97M-V_eV": 5.71}, {"dissociative ionisation": "e⁻ + MoOCl(NEtMe) → MoCl(NEtMe) + O⁺ + 2 e⁻", "eV": {"ωB97M-V": 20.24, "PBE0-D3(BJ)": 20.16, "r²SCAN-D4": 20.35, "B2GP-PLYP-D3(BJ)": 20.42, "CCSD(T)": 20.14}, "agreement": "They agree on its sign, and span 0.28 eV (1% of ωB97M-V's).", "of_which_eV": {"zero-point": -0.1, "spin–orbit": 0.0}, "dissociation_energy_of_MoOCl(NEtMe)⁺_into_these_in_ωB97M-V_eV": 12.82}, {"dissociative attachment": "e⁻ + MoOCl(NEtMe) → MoCl(NEtMe)⁻ + O", "eV": {"ωB97M-V": 5.39, "PBE0-D3(BJ)": 5.26, "r²SCAN-D4": 5.65, "B2GP-PLYP-D3(BJ)": 5.77, "CCSD(T)": 5.56}, "agreement": "They agree on its sign, and span 0.51 eV (9% of ωB97M-V's).", "of_which_eV": {"zero-point": -0.18, "spin–orbit": 0.01}, "dissociation_energy_of_MoOCl(NEtMe)⁻_into_these_in_ωB97M-V_eV": 6.8}, {"dissociative attachment": "e⁻ + MoOCl(NEtMe) → MoCl(NEtMe) + O⁻", "eV": {"ωB97M-V": 4.99, "PBE0-D3(BJ)": 4.96, "r²SCAN-D4": 5.17, "B2GP-PLYP-D3(BJ)": 5.39, "CCSD(T)": 5.24}, "agreement": "They agree on its sign, and span 0.43 eV (9% of ωB97M-V's).", "of_which_eV": {"zero-point": -0.1, "spin–orbit": 0.0}, "dissociation_energy_of_MoOCl(NEtMe)⁻_into_these_in_ωB97M-V_eV": 6.39}, {"ion pair": "e⁻ + MoOCl(NEtMe) → MoCl(NEtMe)⁺ (rearranged) + O⁻ + e⁻", "eV": {"ωB97M-V": 11.67, "PBE0-D3(BJ)": 11.6, "r²SCAN-D4": 11.75, "B2GP-PLYP-D3(BJ)": 12.09, "CCSD(T)": 11.93}, "agreement": "They agree on its sign, and span 0.49 eV (4% of ωB97M-V's).", "of_which_eV": {"zero-point": -0.1, "spin–orbit": 0.0}}]}, {"parts": [{"species": "MoO(NEtMe)", "name": "(ethylmethylamido)oxomolybdenum", "spins": {"MoO(NEtMe)": "quartet", "MoO(NEtMe)⁺": "triplet", "MoO(NEtMe)⁻": "triplet"}, "in_ωB97M-V_eV": {"adiabatic ionisation energy": 7.05, "adiabatic electron affinity": 0.84}}, {"species": "Cl", "name": "chlorine atom", "spins": {"Cl": "doublet", "Cl⁺": "triplet", "Cl⁻": "singlet"}, "in_ωB97M-V_eV": {"adiabatic ionisation energy": 12.99, "adiabatic electron affinity": 3.59}}], "thresholds": [{"bond dissociation energy at 0 K": "MoOCl(NEtMe) → MoO(NEtMe) + Cl", "eV": {"ωB97M-V": 4.47, "PBE0-D3(BJ)": 4.41, "r²SCAN-D4": 4.46, "B2GP-PLYP-D3(BJ)": 4.49, "CCSD(T)": 4.41}, "agreement": "They agree on its sign, and span 0.08 eV (2% of ωB97M-V's).", "of_which_eV": {"zero-point": -0.05, "spin–orbit": -0.04}}, {"dissociative ionisation": "e⁻ + MoOCl(NEtMe) → MoO(NEtMe)⁺ + Cl + 2 e⁻", "eV": {"ωB97M-V": 11.52, "PBE0-D3(BJ)": 11.52, "r²SCAN-D4": 11.66, "B2GP-PLYP-D3(BJ)": 11.49, "CCSD(T)": 11.57}, "agreement": "They agree on its sign, and span 0.17 eV (1% of ωB97M-V's).", "of_which_eV": {"zero-point": -0.04, "spin–orbit": -0.04}, "dissociation_energy_of_MoOCl(NEtMe)⁺_into_these_in_ωB97M-V_eV": 4.09}, {"dissociative ionisation": "e⁻ + MoOCl(NEtMe) → MoO(NEtMe) + Cl⁺ + 2 e⁻", "eV": {"ωB97M-V": 17.46, "PBE0-D3(BJ)": 17.38, "r²SCAN-D4": 17.48, "B2GP-PLYP-D3(BJ)": 17.38, "CCSD(T)": 17.31}, "agreement": "They agree on its sign, and span 0.17 eV (1% of ωB97M-V's).", "of_which_eV": {"zero-point": -0.05, "spin–orbit": -0.01}, "dissociation_energy_of_MoOCl(NEtMe)⁺_into_these_in_ωB97M-V_eV": 10.03}, {"dissociative attachment": "e⁻ + MoOCl(NEtMe) → MoO(NEtMe)⁻ + Cl", "eV": {"ωB97M-V": 3.63, "PBE0-D3(BJ)": 3.8, "r²SCAN-D4": 3.87, "B2GP-PLYP-D3(BJ)": 3.78, "CCSD(T)": 3.57}, "agreement": "They agree on its sign, and span 0.30 eV (8% of ωB97M-V's).", "of_which_eV": {"zero-point": -0.08, "spin–orbit": -0.04}, "dissociation_energy_of_MoOCl(NEtMe)⁻_into_these_in_ωB97M-V_eV": 5.03}, {"dissociative attachment": "e⁻ + MoOCl(NEtMe) → MoO(NEtMe) + Cl⁻", "eV": {"ωB97M-V": 0.88, "PBE0-D3(BJ)": 0.89, "r²SCAN-D4": 0.89, "B2GP-PLYP-D3(BJ)": 0.98, "CCSD(T)": 0.88}, "agreement": "They agree on its sign, and span 0.10 eV (11% of ωB97M-V's).", "of_which_eV": {"zero-point": -0.05, "spin–orbit": 0.0}, "dissociation_energy_of_MoOCl(NEtMe)⁻_into_these_in_ωB97M-V_eV": 2.29}, {"ion pair": "e⁻ + MoOCl(NEtMe) → MoO(NEtMe)⁺ + Cl⁻ + e⁻", "eV": {"ωB97M-V": 7.93, "PBE0-D3(BJ)": 8.01, "r²SCAN-D4": 8.09, "B2GP-PLYP-D3(BJ)": 7.98, "CCSD(T)": 8.05}, "agreement": "They agree on its sign, and span 0.16 eV (2% of ωB97M-V's).", "of_which_eV": {"zero-point": -0.04, "spin–orbit": 0.0}}]}, {"parts": [{"species": "MoOCl", "name": "chlorooxomolybdenum", "spins": {"MoOCl": "quartet", "MoOCl⁺": "triplet", "MoOCl⁻": "triplet"}, "in_ωB97M-V_eV": {"adiabatic ionisation energy": 8.26, "adiabatic electron affinity": 1.53}}, {"species": "NEtMe", "name": "ethylmethylaminyl radical", "spins": {"NEtMe": "doublet", "NEtMe⁺": "singlet", "NEtMe⁻": "singlet"}, "in_ωB97M-V_eV": {"adiabatic ionisation energy, to NEtMe⁺ (rearranged)": 5.19, "adiabatic electron affinity": 0.57}, "notes": ["NEtMe⁺ has 1 stretched or broken C–H bond (1.97 Å) and 1 new N–H contact at a bonding distance (1.02 Å).", "In the search's def2-SVP, the lowest form with the neutral's bonds is a triplet 3.6 eV higher, which may not be a minimum."]}], "thresholds": [{"bond dissociation energy at 0 K": "MoOCl(NEtMe) → MoOCl + NEtMe", "eV": {"ωB97M-V": 3.33, "PBE0-D3(BJ)": 3.3, "r²SCAN-D4": 3.28, "B2GP-PLYP-D3(BJ)": 3.51, "CCSD(T)": 3.44}, "agreement": "They agree on its sign, and span 0.23 eV (7% of ωB97M-V's).", "of_which_eV": {"zero-point": -0.14, "spin–orbit": 0.0}}, {"dissociative ionisation": "e⁻ + MoOCl(NEtMe) → MoOCl⁺ + NEtMe + 2 e⁻", "eV": {"ωB97M-V": 11.59, "PBE0-D3(BJ)": 11.63, "r²SCAN-D4": 11.65, "B2GP-PLYP-D3(BJ)": 11.72, "CCSD(T)": 11.79}, "agreement": "They agree on its sign, and span 0.20 eV (2% of ωB97M-V's).", "of_which_eV": {"zero-point": -0.13, "spin–orbit": 0.0}, "dissociation_energy_of_MoOCl(NEtMe)⁺_into_these_in_ωB97M-V_eV": 4.16}, {"dissociative ionisation": "e⁻ + MoOCl(NEtMe) → MoOCl + NEtMe⁺ (rearranged) + 2 e⁻", "eV": {"ωB97M-V": 8.52, "PBE0-D3(BJ)": 8.57, "r²SCAN-D4": 8.64, "B2GP-PLYP-D3(BJ)": 8.69, "CCSD(T)": 8.66}, "agreement": "They agree on its sign, and span 0.17 eV (2% of ωB97M-V's).", "of_which_eV": {"zero-point": -0.01, "spin–orbit": 0.0}, "dissociation_energy_of_MoOCl(NEtMe)⁺_into_these_in_ωB97M-V_eV": 1.09}, {"dissociative attachment": "e⁻ + MoOCl(NEtMe) → MoOCl⁻ + NEtMe", "eV": {"ωB97M-V": 1.8, "PBE0-D3(BJ)": 2.01, "r²SCAN-D4": 2.01, "B2GP-PLYP-D3(BJ)": 2.06, "CCSD(T)": 1.93}, "agreement": "They agree on its sign, and span 0.26 eV (14% of ωB97M-V's).", "of_which_eV": {"zero-point": -0.15, "spin–orbit": -0.01}, "dissociation_energy_of_MoOCl(NEtMe)⁻_into_these_in_ωB97M-V_eV": 3.2}, {"dissociative attachment": "e⁻ + MoOCl(NEtMe) → MoOCl + NEtMe⁻", "eV": {"ωB97M-V": 2.76, "PBE0-D3(BJ)": 2.8, "r²SCAN-D4": 2.78, "B2GP-PLYP-D3(BJ)": 2.94, "CCSD(T)": 2.81}, "agreement": "They agree on its sign, and span 0.18 eV (7% of ωB97M-V's).", "of_which_eV": {"zero-point": -0.22, "spin–orbit": 0.0}, "dissociation_energy_of_MoOCl(NEtMe)⁻_into_these_in_ωB97M-V_eV": 4.17}, {"ion pair": "e⁻ + MoOCl(NEtMe) → MoOCl⁻ + NEtMe⁺ (rearranged) + e⁻", "eV": {"ωB97M-V": 6.99, "PBE0-D3(BJ)": 7.28, "r²SCAN-D4": 7.38, "B2GP-PLYP-D3(BJ)": 7.24, "CCSD(T)": 7.15}, "agreement": "They agree on its sign, and span 0.39 eV (6% of ωB97M-V's).", "of_which_eV": {"zero-point": -0.02, "spin–orbit": -0.01}}]}], "notes": ["In ωB97M-V the lowest dissociative ionisation here is e⁻ + MoOCl(NEtMe) → MoOCl + NEtMe⁺ (rearranged) + 2 e⁻, at 8.52 eV. It's the lowest in the other methods too.", "Of the thresholds given, the lowest whose ion keeps its own bonds is e⁻ + MoOCl(NEtMe) → MoO(NEtMe)⁺ + Cl + 2 e⁻, at 11.52 eV.", "In ωB97M-V the lowest dissociative attachment here is e⁻ + MoOCl(NEtMe) → MoO(NEtMe) + Cl⁻, at 0.88 eV. It's the lowest in the other methods too."]}, "structures": [{"species": "MoOCl(NEtMe)", "spin": "triplet", "⟨S²⟩_in_ωB97M-V": 2.01, "spins_relaxed": ["singlet", "triplet"], "electronic_energies_of_other_low_spins_over_this_one_eV": {"singlet": {"ωB97M-V": 0.06, "PBE0-D3(BJ)": 0.15, "r²SCAN-D4": 0.07, "B2GP-PLYP-D3(BJ)": 0.09, "note": "This is a mixture of spins (⟨S²⟩ is 0.43 in ωB97M-V), so the pure singlet's gap may differ much."}}, "starts_relaxed": {"by the learned potential": 66, "by DFT": 6}, "in_ωB97X-D3(BJ)": {"parts": [{"part": "Mo", "count": 1, "Hirshfeld_charge_e": 0.67, "Hirshfeld_spin": 1.79}, {"part": "O", "count": 1, "distances_Å": {"Mo–O": 1.659}, "Hirshfeld_charge_e": -0.36, "Hirshfeld_spin": -0.01}, {"part": "Cl", "count": 1, "distances_Å": {"Mo–Cl": 2.303}, "Hirshfeld_charge_e": -0.28, "Hirshfeld_spin": 0.1}, {"part": "NEtMe", "count": 1, "distances_Å": {"Mo–N": 1.928}, "Hirshfeld_charge_e": -0.03, "Hirshfeld_spin": 0.12}], "angles_degrees": {"Cl–Mo–N": [114], "Cl–Mo–O": [119], "N–Mo–O": [124]}, "zero_point_energy_eV": 3.139, "atoms_Å": "Mo 0.000 0.000 0.000; O 0.556 1.284 0.892; Cl 1.132 -0.591 -1.916; C -2.832 1.429 0.850; C -3.034 -0.040 0.512; N -1.801 -0.683 0.087; C -1.955 -2.080 -0.301; H -3.786 1.888 1.149; H -2.118 1.556 1.679; H -2.446 1.986 -0.020; H -3.441 -0.578 1.389; H -3.781 -0.146 -0.297; H -2.291 -2.701 0.548; H -2.687 -2.181 -1.123; H -0.996 -2.491 -0.662"}}, {"species": "MoOCl(NEtMe)⁺", "spin": "doublet", "⟨S²⟩_in_ωB97M-V": 0.78, "spins_relaxed": ["doublet", "quartet"], "starts_relaxed": {"by the learned potential": 32, "by DFT": 4}, "in_ωB97X-D3(BJ)": {"parts": [{"part": "Mo", "count": 1, "Hirshfeld_charge_e": 0.92, "Hirshfeld_spin": 1.07}, {"part": "O", "count": 1, "distances_Å": {"Mo–O": 1.63}, "Hirshfeld_charge_e": -0.22, "Hirshfeld_spin": -0.01}, {"part": "Cl", "count": 1, "distances_Å": {"Mo–Cl": 2.215}, "Hirshfeld_charge_e": -0.07, "Hirshfeld_spin": 0.02}, {"part": "NEtMe", "count": 1, "distances_Å": {"Mo–N": 1.871}, "Hirshfeld_charge_e": 0.36, "Hirshfeld_spin": -0.08}], "angles_degrees": {"Cl–Mo–N": [132], "Cl–Mo–O": [118], "N–Mo–O": [110]}, "zero_point_energy_eV": 3.163, "atoms_Å": "Mo 0.000 0.000 0.000; O -1.549 0.041 0.505; Cl 1.542 0.826 1.359; C 2.572 -0.449 -1.698; C 1.354 -0.947 -2.455; N 0.101 -0.766 -1.704; C -1.090 -1.246 -2.428; H 2.520 0.633 -1.492; H 2.725 -0.997 -0.753; H 3.474 -0.611 -2.306; H 1.436 -2.022 -2.686; H 1.232 -0.415 -3.413; H -0.963 -2.318 -2.644; H -1.172 -0.696 -3.378; H -2.000 -1.095 -1.835"}}, {"species": "MoOCl(NEtMe)⁻", "spin": "doublet", "⟨S²⟩_in_ωB97M-V": 0.76, "spins_relaxed": ["doublet", "quartet"], "electronic_energies_of_other_low_spins_over_this_one_eV": {"quartet": {"ωB97M-V": 0.25, "PBE0-D3(BJ)": 0.07, "r²SCAN-D4": 0.1, "B2GP-PLYP-D3(BJ)": 0.29}}, "starts_relaxed": {"by the learned potential": 56, "by DFT": 6}, "in_ωB97X-D3(BJ)": {"parts": [{"part": "Mo", "count": 1, "Hirshfeld_charge_e": 0.26, "Hirshfeld_spin": 0.89}, {"part": "O", "count": 1, "distances_Å": {"Mo–O": 1.679}, "Hirshfeld_charge_e": -0.46, "Hirshfeld_spin": -0.01}, {"part": "Cl", "count": 1, "distances_Å": {"Mo–Cl": 2.363}, "Hirshfeld_charge_e": -0.42, "Hirshfeld_spin": 0.06}, {"part": "NEtMe", "count": 1, "distances_Å": {"Mo–N": 2.002}, "Hirshfeld_charge_e": -0.38, "Hirshfeld_spin": 0.07}], "angles_degrees": {"Cl–Mo–N": [115], "Cl–Mo–O": [121], "N–Mo–O": [124]}, "zero_point_energy_eV": 3.093, "atoms_Å": "Mo 0.000 0.000 0.000; O 0.549 1.235 0.996; Cl 1.302 -0.743 -1.827; C -2.864 1.292 0.949; C -3.054 -0.171 0.567; N -1.832 -0.798 0.130; C -2.019 -2.194 -0.191; H -3.823 1.744 1.257; H -2.144 1.390 1.776; H -2.458 1.862 0.099; H -3.476 -0.720 1.441; H -3.828 -0.245 -0.231; H -2.326 -2.796 0.693; H -2.800 -2.334 -0.972; H -1.084 -2.632 -0.576"}}], "notes_on_the_results": {"doubts": ["CCSD(T) is unsure, since its triples move it by 0.83 eV for e⁻ + MoOCl(NEtMe) → MoCl(NEtMe)⁻ + O (and over 0.6 eV for 2 more thresholds).", "The singlet of MoOCl(NEtMe) lies too close to its triplet to be sure of its spin.", "In the reference determinant of B2GP-PLYP-D3(BJ), MoOCl(NEtMe)⁺ is a mixture of spins (⟨S²⟩ is 1.13, against 0.75 for a pure doublet), which makes B2GP-PLYP-D3(BJ) less sure.", "The quartet of MoCl(NEtMe)⁻ lies too close to its sextet to be sure of its spin.", "In the reference determinant of B2GP-PLYP-D3(BJ), MoO(NEtMe)⁻ is a mixture of spins (⟨S²⟩ is 2.21, against 2.00 for a pure triplet), which makes B2GP-PLYP-D3(BJ) less sure.", "The methods disagree on the spin of MoOCl⁻: the quintet is lower in PBE0-D3(BJ) and r²SCAN-D4, by up to 0.12 eV. The relaxed MoOCl⁻ is taken as the triplet in every method.", "In ωB97M-V, MoOCl(NEtMe)⁺ at the neutral's structure is a mixture of spins (⟨S²⟩ is 0.90, against 0.75 for a pure doublet), and no energy is corrected for that."]}, "run_times": ["search over shapes, conformers and spins, with the learned potential OrbMol-v2, 3 runs (14 to 15 atoms): 50 to 98 s each on 4 vCPUs (AMD EPYC).", "ωB97X-D3(BJ) relaxations of a neutral species, with its vibrations, and its single points in four functionals and with spin–orbit coupling, and its ions at that structure, its Hartree–Fock orbitals and its dipole in small fields, in PySCF, 3 runs (14 to 15 atoms): 997 to 2,507 s each on 8 vCPUs (AMD EPYC).", "CCSD(T) in a quadruple-zeta basis, in PySCF, 6 runs (15 atoms): 6,736 to 12,217 s each on 32 vCPUs (AMD EPYC, Intel Xeon).", "search over the ions' shapes, conformers and spins, with the learned potential OrbMol-v2, 5 runs (3 to 15 atoms): 30 to 137 s each on 4 vCPUs (AMD EPYC).", "ωB97X-D3(BJ) relaxations of a cation, with its vibrations, and its single points in four functionals and with spin–orbit coupling, in PySCF, 3 runs (14 to 15 atoms): 999 to 1,180 s each on 8 vCPUs (AMD EPYC, Intel Xeon).", "ωB97X-D3(BJ) relaxations of an anion, with its vibrations, and its single points in four functionals and with spin–orbit coupling, in PySCF, 3 runs (14 to 15 atoms): 1,521 to 2,536 s each on 8 vCPUs (AMD EPYC, Intel Xeon).", "CCSD(T) in a quadruple-zeta basis, in PySCF, 12 runs (14 atoms): 3,302 to 9,647 s each on 16 vCPUs (AMD EPYC, Intel Xeon).", "ωB97X-D3(BJ) relaxations of a neutral species, with its vibrations, and its single points in four functionals and with spin–orbit coupling, and its ions at that structure, its Hartree–Fock orbitals and its dipole in small fields, in PySCF, 4 runs (1 to 12 atoms): 20 to 809 s each on 4 vCPUs (AMD EPYC).", "CCSD(T) in a quadruple-zeta basis, in PySCF, 6 runs (1 atoms): 5 to 10 s each on 4 vCPUs (AMD EPYC).", "ωB97X-D3(BJ) relaxations of a cation, with its vibrations, and its single points in four functionals and with spin–orbit coupling, in PySCF, 4 runs (1 to 12 atoms): 7 to 528 s each on 4 vCPUs (AMD EPYC).", "ωB97X-D3(BJ) relaxations of an anion, with its vibrations, and its single points in four functionals and with spin–orbit coupling, in PySCF, 4 runs (1 to 12 atoms): 10 to 778 s each on 4 vCPUs (AMD EPYC).", "CCSD(T) in a quadruple-zeta basis, in PySCF, 9 runs (3 to 12 atoms): 51 to 526 s each on 8 vCPUs (AMD EPYC, Intel Xeon)."]}